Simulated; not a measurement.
{"formula": "HfTi2C2", "space_group": "R-3m", "property": "surface energy and work function", "of": {"face": "(1 0 -1 1)", "termination": "half a plane of Hf, with Ti at 0.61 Å beneath it as cut"}, "method": {"name": "r²SCAN on a slab", "program": "dft", "known_error": "In our r²SCAN tests, work functions were 0.2 eV too low on average and up to 0.7 (37 faces of 16 crystals), and five elements' mean surface energies within 21% of measurement; compounds' are untested."}, "notes": ["The surface stress is rough: in our test on one face of a metal, it went from 0.8 to 1.9 N/m with the mesh and the thickness.", "The cut leaves half of one plane on each side, and a face that ends in a whole plane can have very different values.", "The slab is bare and stoichiometric. A learned potential (PET-OMat) chose its cut and starting positions, from which r²SCAN relaxed it. A reconstruction may have been missed, and no other thickness was tried.", "The values leave out spin–orbit coupling."], "values": {"surface_energy_J_per_m2": 3.21, "work_function_eV": 3.12, "tensile_surface_stress_averaged_over_directions_N_per_m": 0.7, "outer_atoms_move_out_from_slab_middle_A": {"Hf": -0.14}}, "structure": {"cell": {"a": 3.163, "c": 22.77}, "sites": [["Hf", "3a", 0, 0, 0], ["Ti", "6c", 0, 0, 0.2246], ["C", "6c", 0, 0, 0.3958]], "relaxed_in": "r²SCAN", "starting_structure": "a calculated one from the Alexandria database", "slab": {"atoms": 60, "thickness_A": 16.3, "surface_cell": {"a": 6.33, "b": 7.81, "gamma": 101.7}}}, "ground_state": {"method": "r²SCAN", "program": "dft", "energy_above_hull_meV_per_atom": 71, "magnetic_order": "none"}, "notes_on_the_results": {"notes": ["The cut breaks 24.8 Ti–Ti (3.16 to 3.21 Å), 12.4 Hf–C (2.31 Å), 12.4 Hf–Hf (3.16 Å), 12.4 Hf–Ti (3.08 Å) and 8.3 Ti–C (2.11 Å) bonds per nm², for the two new faces together.", "Another cut of this face gives 3.21 J/m²."]}, "run_times": {"this_property": ["The learned potential PET-OMat, first guess at the structure, which DFT may not use (5 atoms): 11 s on 4 vCPUs (AMD EPYC).", "The learned potential PET-OMat, screening and relaxations of candidate slabs, 3 runs (at most 112 atoms): from 32 s (1 face) to 1.7 min (14 faces) on 16 vCPUs, summing to 2.9 min.", "r²SCAN relaxation in a fixed cell (10 atoms, 144 k-points, cell with vacuum, 3 steps): 8 s on 4 vCPUs (AMD EPYC 9R45).", "r²SCAN single point, 2 runs: 12 s (10 atoms, 324 k-points, cell with vacuum) and 64 s (5 atoms, 2,916 k-points) on 4 vCPUs.", "r²SCAN relaxation in a fixed cell, 3 runs (cell with vacuum): from 28 s (30 atoms, 60 k-points, 6 steps) to 2.5 min (30 atoms, 60 k-points, 8 steps) on 16 vCPUs, summing to 4.2 min.", "r²SCAN single point, 4 runs: from 43 s (10 atoms, 1,512 k-points) to 3.5 min (60 atoms, 63 k-points, cell with vacuum) on 16 vCPUs (Intel Xeon), summing to 7.0 min.", "r²SCAN single point, 2 runs (5 atoms): 88 s (3,024 k-points) and 91 s (3,150 k-points) on 4 vCPUs (Intel Xeon).", "Together these used 4.1 vCPU-hours.", "These runs were for 4 cuts of its faces together."]}}